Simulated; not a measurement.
{"formula": "WNi4P16", "space_group": "C2/c", "property": "orbital make-up of the electronic states", "method": {"name": "r²SCAN, with Löwdin's projections of the states", "program": "our DFT code", "known_error": "In our tests on 61 crystals, our DFT code and VASP agreed within 0.05 eV on a centre and 1 point on a share nine times in ten, but another choice of orbitals often changes a share by 10 to 60% of itself, and typically moves a centre by 0.1 eV, or by 0.3 for an early metal's d and 0.7 for a metal's p."}, "notes": ["Our DFT code projects the states on free atoms' orbitals, made orthogonal by Löwdin's method, and our own script averages over energy, so counts and shares are approximate.", "A shell's centre is the mean energy of the middle 80% of its filled states, over all its element's atoms, and its marks are the means around their 10% and 90% points. Its count includes its share of the bonds, so a formally empty shell has one too.", "Energies are from the Fermi level, and states are counted down to −12 eV, or −17 for W 5d and P 3p. A shell may have gaps between its marks, so its centre is a mean and needn't be a level. Weight in a distant band can pull a mark far out, and the centre too.", "Densities of states are of both spins, and are converged to about 5%, except beside narrow peaks and in dips. Those at the Fermi level are averaged over about 0.1 eV, so beside a steep edge they take in its tail.", "The rest of the states lies in shells that aren't named, such as most elements' outer s, or in no orbital, as between the atoms. Most metals' empty p shells aren't projected on, so their neighbours' counts and shares take in part of that weight.", "These states are calculated without spin–orbit coupling, which would split W 5d."], "structure": {"cell": {"a": 19.624, "b": 5.683, "c": 11.118, "beta": 101}, "sites": [["W", "4e", 0, 0.1051, 0.25], ["Ni", "8f", 0.1062, 0.4048, 0.5748], ["Ni", "8f", 0.2495, 0.056, 0.1286], ["P", "8f", 0.0038, 0.2373, 0.6068], ["P", "8f", 0.0617, 0.4482, 0.3684], ["P", "8f", 0.0622, 0.2184, 0.0805], ["P", "8f", 0.1209, 0.0046, 0.8397], ["P", "8f", 0.141, 0.3727, 0.7812], ["P", "8f", 0.1419, 0.0389, 0.543], ["P", "8f", 0.2132, 0.4355, 0.0542], ["P", "8f", 0.2211, 0.1622, 0.3123]], "relaxed_in": "r²SCAN", "starting_structure": "a calculated one from the Materials Project"}, "values": {"filled_shells": {"W 5d": {"electrons_per_atom": 5.3, "centre_eV": -3.77, "lower_mark_eV": -8.6, "upper_mark_eV": -1.2}, "Ni 3d": {"electrons_per_atom": 8.7, "centre_eV": -3.44, "lower_mark_eV": -5.2, "upper_mark_eV": -2.2}, "P 3p": {"electrons_per_atom": 3.4, "centre_eV": -5.22, "lower_mark_eV": -10.7, "upper_mark_eV": -2.1}}, "states_at_the_fermi_level_per_eV_per_atom": 0.39, "mean_states_per_eV_per_atom_in_ranges_from_the_fermi_level": {"−1.5 to 0 eV": 0.18, "−0.3 to 0 eV": 0.32, "0 to 0.3 eV": 0.4, "0 to 1.5 eV": 0.43}, "shares_at_the_fermi_level_percent": {"P 3p": 45, "Ni 3d": 31, "W 5d": 5, "the rest": 19}, "states_at_the_fermi_level_per_eV_per_atom_of_its_element": {"W 5d": 0.39, "Ni 3d": 0.62, "P 3p": 0.23}}, "ground_state": {"method": "r²SCAN", "program": "our DFT code", "energy_above_hull_meV_per_atom": 12, "magnetic_order": "none"}, "notes_on_the_results": {"notes": ["Within 1.5 eV of the Fermi level the density of states, per eV and atom and averaged over about 0.1 eV, is highest (0.47) at +1.10 eV. Within 1.5 eV of the Fermi level it is lowest (0.032) at −0.85 eV."]}, "run_times": {"this_property": ["Our DFT code, r²SCAN single point with density of states (42 atoms, 196 k-points, 864-point k-mesh for the density of states): 6.5 min on 16 vCPUs (AMD EPYC)."]}}